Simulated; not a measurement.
{"formula": "Cs2MgFe(CN)6", "space_group": "Fm-3m", "property": "band gap", "method": {"name": "HSE06, without phonons or spin–orbit coupling, but for the values that name the coupling", "program": "dft", "known_error": "In our tests on eight compounds of Cr, Fe, Co or Ni without moments, HSE06's gap was always wider than the measured one, by 0.5 to 2.3 eV, about as much as it lay above plain r²SCAN's."}, "notes": ["If this gap lies between the filled and the empty d levels of Fe, HSE06 may overstate it, since in pyrite it sets such levels over 1 eV farther apart than GW does (Zhang and Jiang, 2021, Front. Chem. 9, 747972)."], "structure": {"cell": {"a": 10.385}, "sites": [["Cs", "8c", 0.25, 0.25, 0.25], ["Mg", "4a", 0, 0, 0], ["Fe", "4b", 0.5, 0.5, 0.5], ["C", "24e", 0.3192, 0, 0], ["N", "24e", 0.2068, 0, 0]], "relaxed_in": "r²SCAN", "starting_structure": "a calculated one from the Materials Project"}, "values": {"band_gap_eV": 5.82, "gap_type": "indirect", "valence_top_at": "X", "conduction_bottom_at": "Γ", "least_direct_gap_eV": 6.03, "least_direct_gap_at": "X", "band_gap_with_spin_orbit_eV": 5.77}, "ground_state": {"method": "r²SCAN", "program": "dft", "energy_above_hull_meV_per_atom": 0, "band_gap_eV": 4.62, "magnetic_order": "none"}, "notes_on_the_results": {"notes": ["The gap with spin–orbit coupling is HSE06's, less the 0.05 eV that the coupling takes from the gap in r²SCAN on this structure."]}, "run_times": {"this_property": ["HSE06 single point with band energies (16 atoms, 3×3×3 k-mesh, bands at 3 k-points): 13 s on 16 vCPUs (AMD EPYC).", "r²SCAN+SOC single point with band energies (16 atoms, 3×3×3 k-mesh, with a search for the band edges over many further k-points): 5 s on 16 vCPUs (AMD EPYC).", "Together these used 4.8 vCPU-minutes.", "Of these, the runs added for a study of the band edges with spin–orbit coupling (methods run: r²SCAN+SOC) used 80 vCPU-seconds.", "A calculation may also rest on runs that weren't added for it."]}}